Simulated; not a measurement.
{"formula": "CaAg3Zn8", "space_group": "P3m1", "property": "optical response and colour of a metal", "method": {"name": "r²SCAN", "program": "dft", "known_error": "In our tests on 21 metals, its reflectance near 633 nm missed the measured one by 4 percentage points in the median, but by 19 to 28 in copper, TiN and AuAl₂, and in an earlier test by 38 in VN."}, "notes": ["The spectrum is that of independent particles, without local fields or spin–orbit coupling. The free electrons' damping isn't calculated, but taken as 0.1 eV. The transitions between bands are smeared by 0.1 eV, and their lifetimes, which would smooth peaks and dips, are left out.", "A reflectance is a flat surface's at normal incidence, and the colour is that of its mirror reflection in daylight. They and ε are means over polarisations. The film is free-standing and has that mean ε, and the sunlight is AM1.5G. The sphere is far smaller than the wavelength, and a value for a range is a mean over photon energy.", "r²SCAN puts the filled d bands of Ag too high, so any transitions from them begin too low, in a true metal by some tenths of an eV.", "The lowest plasmon is taken as the first energy at which ε₁ rises through zero with an ε₂ under 2, or under 5 if that zero is sharp. The strongest peak of energy loss can lie far higher. Over 8 eV ε₁ often grazes zero, so the plasmon can be many eV wide, and another zero could have counted. Its energy hasn't been tested against measurement."], "structure": {"cell": {"a": 5.096, "c": 8.577}, "sites": [["Ca", "1a", 0, 0, 0], ["Ag", "1a", 0, 0, 0.3687], ["Ag", "1b", "1/3", "2/3", 0.4981], ["Ag", "1b", "1/3", "2/3", 0.8564], ["Zn", "1c", "2/3", "1/3", 0.4437], ["Zn", "1c", "2/3", "1/3", 0.9351], ["Zn", "3d", 0.4977, 0.5023, 0.2026], ["Zn", "3d", 0.8362, 0.1638, 0.684]], "relaxed_in": "r²SCAN", "starting_structure": "a calculated one from the Alexandria database"}, "values": {"unscreened_plasma_energy_of_free_electrons_eV": 4.34, "least_unscreened_plasma_energy_over_polarisations_eV": 4.1, "polarisation_of_plasmon_and_onset": "along c", "lowest_plasmon_eV": 11.22, "interband_onset_eV": null, "reflectance_percent": {"450 nm": 70, "550 nm": 69, "633 nm": 70, "650 nm": 70}, "permittivity_at_633_nm": {"ε1": -14, "ε2": 25}, "interband_ε2": {"0.5 eV": 104, "0.75 eV": 90, "1 eV": 82, "1.25 eV": 46, "1.5 eV": 32, "2 eV": 24, "3 eV": 11, "5 eV": 3.9}, "plasmonic_quality_−ε1/ε2_at_633_nm": 0.58, "colour_CIELAB": {"L*": 86, "a*": 1, "b*": -1, "C*": 1}, "sunlight_absorbed_by_an_opaque_piece_percent": 28, "daylight_through_a_10_nm_film_percent": 18, "width_of_hyperbolic_range_eV": 0.0, "absorption_of_a_small_sphere_in_water_um2_per_um3": {"400 to 700 nm": 12, "700 to 1350 nm": 3.0}, "mean_interband_ε2_from_800_to_2500_nm": 69}, "ground_state": {"method": "r²SCAN", "program": "dft", "energy_above_hull_meV_per_atom": 72, "magnetic_order": "none"}, "notes_on_the_results": {"notes": ["The free electrons' plasma energy is 4.34 eV (4.1 across c and 4.8 along c). The plasmon is given for light polarised along c, where the crystal conducts best. With the transitions between bands, the lowest plasmon lies at 11.22 eV, where that polarisation's ε₁ rises through zero and ε₂, with the free electrons' part, is 1.2.", "Up to 8 eV, the mean ε₂ of the transitions between bands has a local peak of 103 at 0.5 eV. For light polarised along c, the ε₂ of the transitions between bands is already over 1 at 0.3 eV, the lowest energy that is looked at, so no onset is given. A clear window, in which it stays under 1 just above the plasmon, is looked for only where the plasmon lies under 5 eV.", "At 633 nm, depending on the polarisation, it reflects 68% across c and 72% along c, a contrast of 4 points.", "The absorption of a small sphere of it in water has no strong, clear peak between 0.5 and 5 eV, but rises to 135 μm² per μm³ by 5 eV. The sphere's plasmon needs ε₁ near −3.5 and a small ε₂.", "From 0.39 eV to 0.71 eV, ε₁ is negative for one polarisation and positive for another, and that is the widest of several such stretches. But to count as hyperbolic it has to be larger in size than ε₂ in both, and no such range is 0.05 eV wide. Within that stretch it comes nearest at 0.49 eV, where ε is 13 + 108i across c and −45 + 144i along c."]}, "run_times": {"this_property": ["r²SCAN single point with independent-particle optics (12 atoms, 375 k-points, 146 bands, k·p interpolation between the k-points): 5.2 min on 4 vCPUs (Intel Xeon)."]}}